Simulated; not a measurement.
{"guest": "O", "face": "NiAl(110)", "about": "O on the face and between the atoms under it. That bears on whether it gathers at the face of a growing film of NiAl, or is buried in it. The face was cut from the crystal with a = 2.88 Å, with Al and Ni outermost.", "coverage": "7 O atoms in the cell, or 10.0 on each nm². One goes under the face while the others stay on their sites.", "method": "Plane-wave PAW DFT in VASP 6.6.1, with its usual datasets at 450 eV. rev-vdW-DF2 made the structures, from the proposals of the learned potential PET-MAD. RPBE, BEEF-vdW and r²SCAN+rVV10 are single points on those, with all lengths scaled to each one's own lattice. The face is an ideal one, in a small cell with no other defect, and energies are electronic unless they say otherwise. The slab is Al36Ni36, 10.3 Å thick with its lowest 24 atoms held, in a cell of 0.70 nm² by 23.7 Å. Its k-mesh is 3×3 for structures and 4×4 shifted for energies, which are extrapolated from a Gaussian smearing of 0.2 eV, and have a dipole correction. The slab's runs have no spin, and each state was tested for a magnet from one start in rev-vdW-DF2. Against rev-vdW-DF2's, lengths are +1.3% in RPBE, +0.7% in BEEF-vdW, -0.7% in r²SCAN+rVV10. A depth is measured from the surface that a ball of radius 4 Å traces as it rolls over the film's nuclei. An atom is on the face where that is negative, shallow down to 2.15 Å, and deep from there to 4.3 Å.", "search": "PET-MAD relaxed 64 layers on the lone atom's sites, and DFT 3 of them. The layer is the lowest whose atoms all stay apart and on the face. The atom that goes under is PET-MAD's most weakly bound, among those whose removal moves no other by over 0.9 Å, if there are any. PET-MAD relaxed 480 starts of that atom, on the face and under it, and found 104 minima that leave the other atoms on their sites. DFT relaxed the lowest few of each zone, and also started in up to three shallow holes where PET-MAD has no minimum. A zone's state is the lowest that ended there. Any structure in which whole planes of the film had slid was set aside, even if lower, since these values are for the unfaulted film. PET-MAD then tried 96 bands between near minima, and 48 pushes of the atom. A top is the highest saddle that DFT converged on the lowest route that was found between two states, and was followed down on both sides. A route may begin at any site on the face whose depth is less than −0.8 Å, since moves along the face are taken to be easier. A lower state or route may exist, and a hop this near the face needn't have the bulk's barrier. Last, as a test, each buried state with a film atom over 0.6 Å off its clean site was shaken at random, by about 0.08 Å an atom, and relaxed again. One such shake can miss an unstable state.", "known_errors": ["Our check against measurements, mostly quoted ones, had only lone atoms in pure metals, with no halogen and only two on a lattice site. It added the interstitials' zero-point energies. For the deepest H's energy against the enthalpy of solution in the bulk, in 14 cases (H), rev-vdW-DF2 was off by a mean 0.11 eV (24% of their mean size), and by 21% in the changes between them, which met our mark. The first figure is 42% in RPBE, 52% in BEEF-vdW and 23% in r²SCAN+rVV10. For the face's state against the deepest, beside the enthalpy of segregation, in 15 cases (C, S, Si and H), rev-vdW-DF2 was off by a mean 0.29 eV (23% of their mean size), and by 56% in the changes between them, which missed our mark. The first figure is 25% in RPBE, 25% in BEEF-vdW and 30% in r²SCAN+rVV10. Those on a lattice site were off by 0.70 eV (50%) and 0.75 eV (79%), against measurements that we had marked beforehand as weak.", "For the barriers against measured ones, most of which are of diffusion in the bulk and were set beside the inner hop's, in 15 cases (C, H, N and O), rev-vdW-DF2 was off by a mean 0.24 eV (18% of their mean size), and by 34% in the changes between them, which missed our mark. The first figure is 17% in RPBE, 19% in BEEF-vdW and 19% in r²SCAN+rVV10.", "In random samples, the differences between a case's states and tops moved by a mean 0.01 eV (1% of their mean size) and at most 0.10 eV, in 174 cases, with two more k-points each way in rev-vdW-DF2. Lone atoms' formation energies then moved by a mean 0.01 eV (1% of their mean size) and at most 0.14 eV, in 171 cases. The Bader charges' grid wasn't tested.", "Our DFT code, a second code with its own datasets, differed on the energies between states and tops by a mean 0.02 eV (1% of their mean size) and at most 0.14 eV, in 122 cases, and in r²SCAN+rVV10 by a mean 0.02 eV (1% of their mean size) and at most 0.15 eV, in 122 cases. It didn't repeat the formation energies.", "On lattice sites, a larger slab moved those differences in rev-vdW-DF2 by a mean 0.11 eV (13% of their mean size) and at most 0.53 eV, in 18 cases, and the formation energies by a mean 0.09 eV (5% of their mean size) and at most 0.59 eV, in 20 cases.", "Between the atoms, a larger slab moved those differences in rev-vdW-DF2 by a mean 0.08 eV (4% of their mean size) and at most 0.37 eV, in 9 cases, and the formation energies by a mean 0.05 eV (4% of their mean size) and at most 0.20 eV, in 9 cases.", "With three times the starts, on the same potential, 1 of 119 states and 1 of 15 tops were new or over 0.05 eV lower."], "states": {"on the face": {"mean_formation_energy_eV": {"from": "H2O less H2, in the gas", "rev-vdW-DF2": -1.1, "RPBE": -0.69, "BEEF-vdW": -1.0, "r²SCAN+rVV10": -1.16, "range": "0.47 eV, 48% of their mean size", "signs": "agree"}, "in_rev-vdW-DF2": {"depth_Å": -1.25, "height_over_the_clean_face's_outermost_atoms_Å": 1.14, "nearest_neighbours_Å": {"Al": [1.76, 1.76], "Ni": [2.0]}, "nearest_other_guest_Å": 2.88, "bader_charge_e": -1.47, "largest_move_of_a_film_atom_Å": 0.55, "strain_energy_of_the_film_without_its_guests_on_the_structures_mesh_eV": 2.81, "wavenumbers_cm-1": "315 512 644", "it_and_its_neighbours_Å": "O 0.00 0.00 1.14; Al 1.16 -1.07 0.37; Al 0.23 1.56 0.36; Ni -1.33 -0.48 -0.27; O -1.75 -3.66 1.08; O 3.97 -3.17 0.77; O -3.57 1.81 1.14; O 1.06 -2.68 1.08; O -0.83 2.76 1.08; O -2.74 -0.96 1.07"}}, "shallow": {"energy_over_that_on_the_face_eV": {"rev-vdW-DF2": 0.84, "RPBE": 1.08, "BEEF-vdW": 0.86, "r²SCAN+rVV10": 0.88, "range": "0.24 eV, 26% of their mean size", "signs": "agree"}, "in_rev-vdW-DF2": {"depth_Å": 1.31, "height_over_the_clean_face's_outermost_atoms_Å": -0.88, "nearest_neighbours_Å": {"Al": [1.82, 1.86], "Ni": [2.11, 2.12, 2.25]}, "nearest_other_guest_Å": 2.6, "bader_charge_e": -1.44, "largest_move_of_a_film_atom_Å": 1.12, "strain_energy_of_the_film_without_its_guests_on_the_structures_mesh_eV": 4.12, "wavenumbers_cm-1": "224 302 616", "it_and_its_neighbours_Å": "O 0.00 0.00 -0.88; Al -1.28 -0.32 -2.13; Al 0.44 0.29 0.90; Ni 1.37 -1.06 -2.08; Ni -0.50 -2.00 -0.39; Ni 0.29 1.83 -2.15; O 1.77 -0.80 1.15; O -1.23 0.01 1.41; O 2.89 -3.45 1.18; O -4.12 0.30 1.19; O -2.94 -2.50 1.14; O 0.94 1.98 1.03"}}, "deep": {"energy_over_that_on_the_face_eV": {"rev-vdW-DF2": 1.61, "RPBE": 1.91, "BEEF-vdW": 1.85, "r²SCAN+rVV10": 1.9, "range": "0.30 eV, 17% of their mean size", "signs": "agree"}, "in_rev-vdW-DF2": {"depth_Å": 2.67, "height_over_the_clean_face's_outermost_atoms_Å": -2.4, "nearest_neighbours_Å": {"Al": [1.86, 1.92, 1.93], "Ni": [2.01, 2.04]}, "nearest_other_guest_Å": 3.97, "bader_charge_e": -1.61, "largest_move_of_a_film_atom_Å": 0.75, "strain_energy_of_the_film_without_its_guests_on_the_structures_mesh_eV": 3.9, "wavenumbers_cm-1": "400 410 462", "it_and_its_neighbours_Å": "O 0.00 0.00 -2.40; Al -0.02 0.05 -4.26; Al -1.81 -0.61 -2.20; Al 1.78 0.66 -2.08; Ni -0.58 1.80 -1.72; Ni 0.64 -1.77 -1.61; O 0.14 1.63 1.22; O -2.78 2.23 0.86; O 1.22 -1.03 1.38; O 2.92 2.72 1.17; O 4.03 -0.07 1.11; O 2.20 -3.79 1.15"}}}, "barriers": {"rates": "By transition-state theory for one atom, at kT/h over the highest in free energy of the top and the two states, with no tunnelling or count of equivalent paths. Only that atom vibrates, harmonically and as in rev-vdW-DF2, with modes under 50 cm⁻¹ raised to that. At a top it has the two modes across its own motion.", "°C": [200, 300, 400], "from the face to the shallow state": {"route": "PET-MAD's route has 3 saddles, of which DFT tried the highest 3. DFT tried the tops of 3 routes.", "inward": {"barrier_eV": {"rev-vdW-DF2": 1.77, "RPBE": 1.83, "BEEF-vdW": 1.6, "r²SCAN+rVV10": 1.9, "range": "0.30 eV, 17% of their mean size"}, "rev-vdW-DF2_zero_point_change_to_the_top_eV": -0.02, "rev-vdW-DF2_prefactor_at_300_°C_per_s": "6.6e+12", "log10_rate_constant_per_s": {"rev-vdW-DF2": [-5.9, -2.6, -0.3], "RPBE": [-6.5, -3.1, -0.7], "BEEF-vdW": [-4.1, -1.1, 1.0], "r²SCAN+rVV10": [-7.3, -3.8, -1.3], "range": [3.2, 2.7, 2.3]}}, "outward": {"barrier_eV": {"rev-vdW-DF2": 0.93, "RPBE": 0.75, "BEEF-vdW": 0.74, "r²SCAN+rVV10": 1.02, "range": "0.28 eV, 33% of their mean size"}, "rev-vdW-DF2_zero_point_change_to_the_top_eV": 0.0, "rev-vdW-DF2_prefactor_at_300_°C_per_s": "3.7e+12", "log10_rate_constant_per_s": {"rev-vdW-DF2": [2.6, 4.4, 5.6], "RPBE": [4.6, 6.0, 6.9], "BEEF-vdW": [4.6, 6.0, 7.0], "r²SCAN+rVV10": [1.6, 3.5, 4.9], "range": [3.0, 2.5, 2.1]}}, "top_in_rev-vdW-DF2": {"depth_Å": -0.5, "height_over_the_clean_face's_outermost_atoms_Å": 0.87, "nearest_neighbours_Å": {"Al": [1.76, 1.89], "Ni": [1.8]}, "nearest_other_guest_Å": 2.44, "bader_charge_e": -1.43, "largest_move_of_a_film_atom_Å": 1.48, "strain_energy_of_the_film_without_its_guests_on_the_structures_mesh_eV": 5.95, "wavenumbers_cm-1": "450 763", "it_and_its_neighbours_Å": "O 0.00 0.00 0.87; Al 1.69 -0.27 1.29; Ni -1.13 -0.28 -0.49; Al 0.09 1.79 1.46; O 1.66 1.27 2.13; O -1.69 1.91 1.64; O 2.39 -1.86 1.34; O 4.21 1.87 1.00; O -3.30 -0.86 1.15; O 0.38 3.49 0.90"}, "minima_on_its_two_sides_in_rev-vdW-DF2": {"outer": {"is": "with a further guest on another site", "depth_Å": -1.09, "eV_against_the_top_on_the_structures_mesh": -0.26}, "inner": {"is": "with a further guest on another site", "depth_Å": 0.51, "eV_against_the_top_on_the_structures_mesh": -0.79}}}, "from the shallow state to the deep state": {"route": "PET-MAD's route has 5 saddles, of which DFT tried the highest 4.", "inward": {"barrier_eV": {"rev-vdW-DF2": 1.3, "RPBE": 1.37, "BEEF-vdW": 1.46, "r²SCAN+rVV10": 1.6, "range": "0.30 eV, 21% of their mean size"}, "rev-vdW-DF2_zero_point_change_to_the_top_eV": -0.02, "rev-vdW-DF2_prefactor_at_300_°C_per_s": "4.9e+12", "log10_rate_constant_per_s": {"rev-vdW-DF2": [-1.0, 1.4, 3.1], "RPBE": [-1.7, 0.8, 2.6], "BEEF-vdW": [-2.7, 0.0, 1.9], "r²SCAN+rVV10": [-4.2, -1.2, 0.9], "range": [3.2, 2.6, 2.2]}}, "outward": {"rev-vdW-DF2_zero_point_change_to_the_top_eV": -0.02, "rev-vdW-DF2_prefactor_at_300_°C_per_s": "7.6e+12"}, "top_in_rev-vdW-DF2": {"depth_Å": 1.96, "height_over_the_clean_face's_outermost_atoms_Å": -1.88, "nearest_neighbours_Å": {"Al": [1.92, 1.99, 2.27, 2.3], "Ni": [1.94, 1.96]}, "nearest_other_guest_Å": 3.21, "bader_charge_e": -1.59, "largest_move_of_a_film_atom_Å": 1.28, "strain_energy_of_the_film_without_its_guests_on_the_structures_mesh_eV": 4.46, "wavenumbers_cm-1": "367 514", "it_and_its_neighbours_Å": "O 0.00 0.00 -1.88; Al 1.82 0.58 -2.08; Ni 0.55 -1.85 -2.07; Ni -0.67 1.82 -1.62; Al -1.85 -0.71 -2.12; Al -0.02 -0.11 -4.15; Al -0.24 -0.16 0.40; O 0.12 1.42 1.13; O -2.77 2.10 1.33; O 1.14 -1.15 0.89; O 2.92 2.57 1.33; O 4.13 -0.29 1.33; O -0.73 4.29 1.11"}, "minima_on_its_two_sides_in_rev-vdW-DF2": {"outer": {"is": "shallow", "depth_Å": 1.44, "eV_against_the_top_on_the_structures_mesh": -0.38}, "inner": {"is": "deep", "depth_Å": 2.67, "eV_against_the_top_on_the_structures_mesh": -0.54}}}}, "run_times": ["rev-vdW-DF2 single points on a crystal at several volumes in VASP (2 atoms): 381 s on 16 vCPUs (AMD EPYC).", "RPBE single points on a crystal at several volumes in VASP (2 atoms): 28 s on 16 vCPUs (AMD EPYC).", "BEEF-vdW single points on a crystal at several volumes in VASP (2 atoms): 385 s on 16 vCPUs (AMD EPYC).", "r²SCAN+rVV10 single points on a crystal at several volumes in VASP (2 atoms): 86 s on 16 vCPUs (AMD EPYC).", "a search with the learned potential PET-MAD, 9 runs (72 to 79 atoms): 28 to 5,185 s each on 16 vCPUs (AMD EPYC).", "rev-vdW-DF2 relaxation of a slab in VASP, with the learned potential PET-MAD choosing the steps, 23 runs (72 to 79 atoms): 601 to 2,797 s each on 16 vCPUs (AMD EPYC, Intel Xeon).", "rev-vdW-DF2 single point on a slab in VASP, with Bader's charges by critic2, 10 runs (72 to 79 atoms): 453 to 1,148 s each on 16 vCPUs (AMD EPYC, Intel Xeon).", "RPBE, BEEF-vdW and r²SCAN+rVV10 single points on a slab in VASP, 6 runs (72 to 79 atoms): 2,386 to 4,171 s each on 16 vCPUs (AMD EPYC, Intel Xeon).", "rev-vdW-DF2 test for spin in VASP (72 atoms): 1,270 s on 16 vCPUs (AMD EPYC).", "rev-vdW-DF2 test for spin, force constants of a guest, and single point without it in VASP, 5 runs (79 atoms): 1,924 to 2,908 s each on 16 vCPUs (AMD EPYC, Intel Xeon).", "rev-vdW-DF2 search for a saddle in VASP, with the learned potential PET-MAD choosing the steps, 12 runs (79 atoms): 1,283 to 4,161 s each on 16 vCPUs (AMD EPYC, Intel Xeon).", "rev-vdW-DF2 relaxations from a saddle's two sides in VASP, with the learned potential PET-MAD choosing the steps, 4 runs (79 atoms): 2,878 to 4,321 s each on 16 vCPUs (AMD EPYC, Intel Xeon).", "rev-vdW-DF2 band between two minima in VASP, with the learned potential PET-MAD choosing the steps, 2 runs (79 atoms): 11,559 to 12,979 s each on 32 vCPUs (AMD EPYC, Intel Xeon).", "rev-vdW-DF2 relaxation of a molecule, and its single points in four functionals, in VASP, 2 runs (2 to 3 atoms): 132 to 209 s each on 16 vCPUs (AMD EPYC)."]}